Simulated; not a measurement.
{"fragment": "CH3CCH", "formula": "C3H4", "face": "IrAl(110)", "about": "Part of a network of reactions for the thermal atomic layer deposition of IrAl on itself. The slab was cut from the crystal at rev-vdW-DF2's lattice (a = 3.006 Å), and is 6.5 Å thick, with its lowest 50% of atoms held and Al and Ir outermost. In rev-vdW-DF2 it had the lowest surface energy, by only 1 to 3%, of 8 endings of 5 low-index faces that aren't polar, each in its smallest cell, at chemical potentials midway between those of the film's equilibria with its two neighbouring solids. In rev-vdW-DF2's tests of this slab with Cl, CO and an adatom, a finer k-mesh than the energies' moved an energy of adsorption by up to 0.04 eV (2.2%), a wider cell (where the site was the same) by 0.02 eV (1.0%), and more held layers by 0.08 eV (4.1%), where the percentages are of those energies' mean size.", "method": "Plane-wave PAW DFT. rev-vdW-DF2 made the structures and vibrations, from starts that learned potentials proposed, and r²SCAN+rVV10, optB88-vdW and RPBE are single points on those structures. optB88-vdW is close kin to rev-vdW-DF2, so their agreement shows little, and RPBE has no dispersion, so it binds large fragments too weakly. A star marks what is adsorbed. Each fragment is alone in its cell on a clean face, where a film that grows is crowded and rough. Energies are electronic, with no zero-point energy unless they say so. The slab is Al32Ir32, with its lowest 32 atoms held, in a cell of 1.02 nm² by 22.5 Å, with a dipole correction. Its k-mesh is 2×2 shifted for structures and 3×3 for energies, which are extrapolated from a Gaussian smearing of 0.2 eV. Each energy had a search for lower electronic states. rev-vdW-DF2's also tested for a magnet, and the other methods have spin only where it found one. Free molecules and solids were relaxed in rev-vdW-DF2 too, in cells and meshes of their own, and each method has one cutoff for them and the slab. Atoms count as bonded within 1.22 times the sum of their covalent radii plus 0.1 Å, and hollows of different stacking aren't told apart. Wavenumbers are with the slab held still, so by the reduced mass the stretch of a bond to one of its atoms is too low, by up to about half where that atom is much the lighter.", "search": "The learned potential PET-MAD relaxed 112 starts, which were made by docking it at random sites. It then tried 64 changes to the lowest. Another learned potential relaxed 144 more starts. DFT relaxed 3 of the proposed structures.", "known_errors": ["Against 9 binding energies of H, O and small molecules on Ru, Rh and Ir, derived from measurements, the mean absolute error was 0.33 eV (29% of the mean size) in rev-vdW-DF2, 0.49 (43%) in r²SCAN+rVV10, 0.33 (29%) in optB88-vdW and 0.29 (25%) in RPBE. In rev-vdW-DF2, all of them were too strong. RPBE's error is mostly that of NH₃ and two alkanes, which it binds too weakly or not at all. In rev-vdW-DF2, 7 differences between them of over 0.2 eV (0.61 on average) were 25% off, and 100% had the right sign. So rev-vdW-DF2 missed our pass mark (0.2 eV and 25%, with differences under 50% off and 85% right in sign). Trends between faces are barely tested. No measured case had a halogen, a precursor or a large ligand, or was on Mo or a compound.", "A random 75 early fragments were searched again, about three times as hard and from another seed. In rev-vdW-DF2 that found a state over 0.1 eV lower (3% of a mean formation energy) in 6 of them, by at most 0.8 eV. The larger ones among them had had about 50 to 65 starts on PET-MAD, where later ones have 112."], "first_starts_that_became_something_else_on_PET-MAD": {"CH3CC* + H*": 1}, "adsorption_energy_eV": {"reaction": "CH3CCH(g) → CH3CCH*", "rev-vdW-DF2": -2.69, "r²SCAN+rVV10": -3.02, "optB88-vdW": -2.55, "RPBE": -1.82, "range": "1.20 eV, 48% of their mean size (0.47 eV without RPBE)", "signs": "agree"}, "formation_energy_eV": {"reaction": "3 CH4(g) → CH3CCH* + 4 H2(g)", "rev-vdW-DF2": 2.15, "r²SCAN+rVV10": 2.29, "optB88-vdW": 2.22, "RPBE": 3.15, "range": "1.00 eV, 41% of their mean size (0.14 eV without RPBE)", "signs": "agree"}, "desorption": {"about": "Whole, by detailed balance with an ideal gas, assuming that every collision sticks with no barrier, on 15 sites a nm². It may react sooner. The adsorbate's atoms vibrate harmonically on a rigid slab, with imaginary modes and those under 50 cm⁻¹ raised to that, which understates the entropy of what is loosely bound.", "°C": [200, 300, 400], "rev-vdW-DF2_zero_point_change_on_adsorbing_eV": 0.08, "free_energy_of_adsorption_at_10_Pa_eV": {"rev-vdW-DF2": [-1.34, -1.07, -0.8], "r²SCAN+rVV10": [-1.68, -1.41, -1.14], "optB88-vdW": [-1.21, -0.93, -0.67], "RPBE": [-0.47, -0.2, 0.07]}, "log10_rate_constant_per_s": {"rev-vdW-DF2": [-10.2, -5.4, -2.0], "r²SCAN+rVV10": [-13.8, -8.3, -4.5], "optB88-vdW": [-8.7, -4.2, -1.0], "RPBE": [-0.9, 2.3, 4.5], "range": [12.9, 10.6, 9.0], "range_without_RPBE": [5.1, 4.1, 3.5]}}, "in_rev-vdW-DF2": {"bonded": "C to 2 Al and 1 Ir (×2)", "bonds_to_the_slab_Å": {"C1–Ir(s)": [2.11], "C1–Al(s)": [2.26, 2.26], "C3–Ir(s)": [2.12], "C3–Al(s)": [2.31, 2.31]}, "own_bonds_Å": {"C1–H2": 1.1, "C1–C3": 1.41, "C3–C4": 1.51, "C4–H5": 1.1, "C4–H6": 1.1, "C4–H7": 1.1}, "bader_charge_e": -0.97, "bader_charges_e": {"C1": -0.62, "H2": 0.06, "C3": -0.49, "C4": 0.03, "H5": 0.0, "H6": 0.03, "H7": 0.03}, "work_function_eV": {"clean": 5.22, "with_it": 4.67}, "d_band_centre_of_the_bonded_atoms_when_clean_eV": -1.69, "largest_move_of_a_slab_atom_Å": 0.13, "wavenumbers_cm-1": "98 139 202 275 299 376 428 654 838 932 1000 1029 1168 1287 1345 1409 1429 2917 2984 2995 3005", "poses_and_their_eV_above_it_on_the_structures_mesh": [["C to 2 Al and 1 Ir (×2)", 0.0], ["C to 1 Al and 1 Ir (×2)", 0.3], ["C to 1 Al and 2 Ir (×2)", 0.54]], "structure_Å": "C1 0.00 0.00 1.36; H2 -0.41 0.29 2.34; C3 1.15 -0.81 1.42; C4 1.69 -1.20 2.77; H5 1.08 -0.76 3.59; H6 2.73 -0.85 2.88; H7 1.70 -2.29 2.88; Al(s) -0.38 -1.72 -0.06; Al(s) 1.49 0.93 -0.06; Ir(s) -1.16 0.82 -0.21; Ir(s) 2.27 -1.61 -0.20"}, "run_times": ["a search for a fragment's poses with the learned potential PET-MAD (71 atoms): 292 s on 16 vCPUs (AMD EPYC).", "relaxations with a learned potential, and not DFT (71 atoms): 18 s on one shared H100.", "rev-vdW-DF2 relaxation of a slab, 4 runs (64 to 71 atoms): 18 to 131 s each on 16 vCPUs (AMD EPYC, Intel Xeon).", "rev-vdW-DF2 single point on a slab, with a search for lower electronic states, 3 runs (64 to 71 atoms): 18 to 173 s each on 16 vCPUs (AMD EPYC).", "r²SCAN+rVV10 single point on a slab, with a search for lower electronic states, 2 runs (64 to 71 atoms): 67 to 255 s each on 16 vCPUs (AMD EPYC, Intel Xeon).", "optB88-vdW single point on a slab, with a search for lower electronic states, 2 runs (64 to 71 atoms): 24 to 33 s each on 16 vCPUs (AMD EPYC).", "RPBE single point on a slab, with a search for lower electronic states, 2 runs (64 to 71 atoms): 18 to 25 s each on 16 vCPUs (AMD EPYC).", "rev-vdW-DF2 force constants of an adsorbate by finite differences in the DFT code, 2 runs (71 atoms): 200 to 606 s each on 16 vCPUs (AMD EPYC)."]}